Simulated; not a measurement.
{"title": "Diffusion of Na through Hf, by vacancies", "series": ["Guests in Hf, on the host's site", "Na in elemental metals, on the host's site"], "method": "Plane-wave PAW DFT in our DFT code, in a neutral periodic cell of the ideal crystal, of fixed size, at 0 K, with no zero-point energy or spin–orbit coupling. The learned potential PET-MAD-S 1.6 proposed starting structures, and gives none of the values. r²SCAN relaxed them with quicker settings: a 2×2×2 k-mesh, a smearing of 0.2 eV, coarser grids, larger cores for a host's late metals, and plane waves that fade out around 390 eV. r²SCAN's energies are single points at those structures, on a 5×5×5 mesh (interpolated from a coarser one) with that cutoff at 390 eV and a search for lower electronic and magnetic states, and are extrapolated from a smearing of 0.1 eV to none. PBEsol, RPBE and optB86b-vdW gave single points on the coarse mesh, with spin only where r²SCAN has moments and with those structures stretched to each one's own lattice, and take r²SCAN's correction for the mesh.", "search": "The potential found 7 forms and tried 27 paths between them. r²SCAN then made 8 relaxations, screened the saddles that could matter by single points, and made 14 climbing-image elastic bands, from bent starts. No saddle's vibrations were calculated. The search allows one vacancy, within 5.7 Å of the guest, and at most one host atom on a wrong site, so it leaves out clusters of vacancies. This is diffusion through the perfect lattice, while in a real film grain boundaries are often much faster.", "definitions": "The migration barrier is the highest saddle of the lowest path found on which the guest can travel without end, over the defect's lowest form. The pair has to travel as a whole, so the vacancy must also get round the guest, or leave it and come back. A binding energy is positive where the two attract. The activation energies are the highest saddle over the lone guest on its site, with and without the cost of making the vacancy, and hold at low temperature while few guests are paired. But where a vacancy costs less than the binding energy, most guests on these sites are paired in equilibrium, so the one with equilibrium vacancies counts from the pair, and equals the migration barrier. Clusters aren't allowed for. A guest that prefers another sort of site has to pay that difference too. A removed host atom joins the host. A relaxation volume is by how much the defect would swell the crystal at a fixed shape (which the bulk modulus also assumes), and directions are on the conventional cell's three axes.", "known_errors": "Against measurements, the main method's activation energies were 7% off on average (0.23 eV, and at worst 32% too low, for Pt in Pt) for self-diffusion in 9 metals, and 6% off on average (0.22 eV, and at worst 17% too high, for Al in Zr) for 14 solutes in Ni, W, Ti and Zr. Differences between guests in one host were off by 0.28 eV, which is 74% of their mean size, and 10 of the 11 over 0.3 eV had the right sign. That misses our mark for the differences. The barrier wasn't checked apart from the other terms. In tests, a final mesh 1.6 times as dense moved 9 barriers by 0.01 eV on average (0.4% of their size, and 0.03 eV at most), and 21 vacancies' formation energies by 0.03 eV on average (1.4% of their size, and 0.13 eV at most). Cells of twice the size moved 14 barriers by 0.09 eV on average (3.0% of their size, and 0.39 eV at most), and 12 vacancies' formation energies by 0.07 eV on average (2.3% of their size, and 0.29 eV at most). VASP in our DFT code's place moved 7 barriers by 0.01 eV on average (0.3% of their size, and 0.02 eV at most), and 4 vacancies' formation energies by 0.01 eV on average (0.3% of their size, and 0.02 eV at most). The search can miss a lower path or form. Of 53 routes that a test searched again, twice as hard and with other potentials, 4 ended with a saddle or a resting form over 0.1 eV lower, and 2 with one that much higher, by up to 23% of the barrier. Binding energies are less sure in proportion. The denser mesh moved 7 of them by 0.03 eV on average (9% of their size, and 0.06 eV at most), and the larger cells moved 10 by 0.04 eV (10%, and 0.14 eV at most).", "host": {"name": "Hf", "structure": "hexagonal close-packed", "space_group": "P6_3/mmc (194)", "r²SCAN lattice constants, Å": [3.199, 3.199, 5.047], "r²SCAN bulk modulus, GPa": 110, "supercell": "96 sites, at least 12.79 Å from their images"}, "values": {"migration barrier, eV": {"r²SCAN": 1.13, "PBEsol": 1.02, "RPBE": 1.02, "optB86b-vdW": 1.02}, "vacancy's formation energy, eV": {"r²SCAN": 2.52, "PBEsol": 2.35, "RPBE": 2.24, "optB86b-vdW": 2.32}, "activation energy with equilibrium vacancies, eV": {"r²SCAN": 3.46, "PBEsol": 3.19, "RPBE": 3.08, "optB86b-vdW": 3.18}, "binding energy of the lowest pair, eV": {"r²SCAN": 0.2, "PBEsol": 0.18, "RPBE": 0.19, "optB86b-vdW": 0.16}, "activation energy at a fixed concentration of vacancies, eV": {"r²SCAN": 0.93, "PBEsol": 0.84, "RPBE": 0.84, "optB86b-vdW": 0.85}, "r²SCAN binding energy of a pair 5.54 Å apart, partly with the quicker settings, eV": -0.04, "the path's highest hop that moves the guest": {"in which": "the guest moves 2.69 Å", "its top over the lowest pair, eV": {"r²SCAN": 0.41, "PBEsol": 0.39, "RPBE": 0.4, "optB86b-vdW": 0.39}}, "directions": "That barrier is for travel in all three dimensions.", "agreement": "r²SCAN, PBEsol, RPBE and optB86b-vdW put the migration barrier from 1.02 to 1.13 eV, a spread of 10% of r²SCAN's value."}, "rates": {"about": "Each is log₁₀ of a rate in s⁻¹, as ν exp(−E/kT) with that functional's energy. ν is 1.8 THz, the frequency in a sine-shaped well of the limiting hop's r²SCAN height, length and mass. That leaves out the entropy and the number of equivalent hops, which can add two or more decades, and an error of 0.1 eV is 0.75 decades at 400 °C.", "one pair's passages over the highest saddle": {"100 °C": {"r²SCAN": -3.1, "PBEsol": -1.5, "RPBE": -1.6, "optB86b-vdW": -1.5}, "400 °C": {"r²SCAN": 3.8, "PBEsol": 4.6, "RPBE": 4.6, "optB86b-vdW": 4.6}, "800 °C": {"r²SCAN": 6.9, "PBEsol": 7.5, "RPBE": 7.4, "optB86b-vdW": 7.5}}, "one guest atom's, with equilibrium vacancies": {"100 °C": {"r²SCAN": -34.4, "PBEsol": -30.9, "RPBE": -29.4, "optB86b-vdW": -30.6}, "400 °C": {"r²SCAN": -13.6, "PBEsol": -11.7, "RPBE": -10.8, "optB86b-vdW": -11.5}, "800 °C": {"r²SCAN": -4.0, "PBEsol": -2.7, "RPBE": -2.2, "optB86b-vdW": -2.7}}}, "the lowest form, in r²SCAN": {"form": "The guest is on a site of Hf, 0.22 Å from its centre. Empty site: Hf (2.9 Å from the guest).", "guest's nearest atoms' distances, Å": {"Hf": [3.1, 3.1, 3.15, 3.15, 3.22, 3.26, 3.26, 3.3, 3.3, 3.31, 3.31]}, "guest's moment, μB": 0.0, "relaxation volume, Å³": -5.9, "atoms around the guest (x y z from it, Å)": "Hf -1.75 -0.93 2.38; Hf -0.07 1.98 2.38; Hf 1.50 -2.76 -0.20; Hf 3.15 0.08 -0.20; Hf 1.55 -0.90 -2.68; Hf 1.55 2.86 -0.20; Hf -1.70 -2.77 -0.20; Hf -0.08 1.91 -2.69; Hf -1.70 -0.88 -2.69; Hf -3.30 0.07 -0.18; Hf -1.71 2.83 -0.18"}, "the highest saddle, in r²SCAN": {"on a hop in which": "an atom of Hf moves 3.06 Å", "that atom's nearest atoms' distances, Å": {"Hf": [2.86, 2.86, 2.99, 3.0, 3.25, 3.3, 3.71]}, "guest's nearest atoms' distances, Å": {"Hf": [3.11, 3.11, 3.13, 3.18, 3.19, 3.19, 3.26, 3.28, 3.31, 3.32, 3.38, 4.04]}, "guest's moment, μB": 0.0, "relaxation volume, Å³": -5.7, "atoms around the guest (x y z from it, Å)": "Hf 1.41 2.77 0.03; Hf 1.31 -1.01 2.63; Hf 1.42 -1.00 -2.60; Hf 1.46 -2.83 -0.01; Hf -0.28 1.89 2.56; Hf -0.22 1.88 -2.57; Hf -1.81 -0.94 -2.54; Hf -1.86 -0.93 2.53; Hf -1.83 2.75 0.00; Hf -1.76 -2.81 -0.01; Hf -3.38 -0.01 0.00"}, "path": {"about": "Energies here are r²SCAN's with the quicker settings, over form A, which is the lowest with the final ones. These hops can be repeated without end, and each round advances the guest by 2.52 Å along [0 0 1] on average.", "forms": {"A": {"energy, eV": 0.0, "form": "The guest is on a site of Hf, 0.22 Å from its centre. Empty site: Hf (2.9 Å from the guest)."}, "B": {"energy, eV": 0.25, "form": "The guest is on a site of Hf, 0.01 Å from its centre. Empty site: Hf (5.5 Å from the guest)."}, "C": {"energy, eV": 0.06, "form": "The guest is on a site of Hf, 0.2 Å from its centre. Empty site: Hf (3.0 Å from the guest)."}}, "hops": [{"from": "A", "to": "B", "in which": "an atom of Hf moves 3.16 Å", "top, eV": 1.07}, {"from": "B", "to": "C", "in which": "an atom of Hf moves 3.06 Å", "top, eV": 1.12}, {"from": "C", "to": "B", "in which": "an atom of Hf moves 3.06 Å", "top, eV": 1.12}, {"from": "B", "to": "A", "in which": "an atom of Hf moves 3.16 Å", "top, eV": 1.07}, {"from": "A", "to": "A", "in which": "the guest moves 2.69 Å", "top, eV": 0.41}]}, "run_times": ["r²SCAN relaxation of the perfect supercell, in our DFT code (96 atoms): 105 s on 16 vCPUs (AMD EPYC).", "r²SCAN single points at the full cutoff, on the fine mesh with a search for lower electronic states, and on the coarse mesh, in our DFT code, 2 runs (95 to 96 atoms): 1,105 to 1,167 s each on 32 vCPUs (AMD EPYC).", "single points in PBEsol, RPBE, optB86b-vdW, in our DFT code, 2 runs (95 to 96 atoms): 333 to 343 s each on 8 vCPUs (AMD EPYC).", "relaxations of a reference crystal or molecule in each functional, in our DFT code, 4 runs (2 atoms): 8 to 18 s each on 8 vCPUs (AMD EPYC).", "a search for forms and paths with the learned potential PET-MAD-S 1.6, which only proposes structures (95 atoms): 139 s on 8 vCPUs (Intel Xeon).", "a stretch of the search for the lowest path, which is many r²SCAN relaxations and elastic bands, in our DFT code (95 atoms): 284 s on one H100.", "r²SCAN single points at the full cutoff, on the fine mesh with a search for lower electronic states, and on the coarse mesh, in our DFT code, 8 runs (95 to 96 atoms): 51 to 113 s each on one H100.", "single points in PBEsol, RPBE, optB86b-vdW, in our DFT code, 2 runs (95 to 96 atoms): 13 to 124 s each on one H100.", "a search for single sites' forms with the learned potential PET-MAD-S 1.6, which only proposes structures, 2 runs (95 to 96 atoms): 35 to 109 s each on 4 vCPUs (AMD EPYC).", "r²SCAN relaxations of one site, in our DFT code, 2 runs (95 to 96 atoms): 181 to 364 s each on 8 vCPUs (AMD EPYC, AMD EPYC 9755)."]}